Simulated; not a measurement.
{"material": "A free film of polar orthorhombic (Pca2₁) HfO2 with (001) faces, 6 layers of cations thick, at its crystal's own lattice, with 1 × (O replaced by NH) on each face of the cell", "series": ["A free film of polar orthorhombic (Pca2₁) HfO2 with (001) faces, 6 layers of cations thick, at its crystal's own lattice, with both faces ended alike. What changes is the ending.", "A free film of HfO2 with faces that come from the fluorite cube's {100}, 6 layers of cations thick, at its crystal's own lattice, with 1 × (O replaced by NH) on each face of the cell. What changes is the phase and its face.", "A free film of a compound in the phase polar orthorhombic (Pca2₁) with (001) faces, 6 layers of cations thick, at its crystal's own lattice, with 1 × (O replaced by NH) on each face of the cell. What changes is the compound.", "A free film of polar orthorhombic (Pca2₁) HfO2 with (001) faces, 6 layers of cations thick, at its crystal's own lattice, with n × (O replaced by NH) on each face of the cell. What changes is the number n."], "method": "Plane-wave PAW DFT in VASP 6.6.1, with static nuclei and a 600 eV cutoff, on a neutral periodic film of Hf12O22N2H2 with 14 Å of vacuum and a dipole correction. It was cut from the crystal's r²SCAN+rVV10 structure (indexed on a cell of 5.225, 5.015 and 5.038 Å at 90.0°, 90.0° and 90.0°), with a face of 5.015 × 5.225 Å at 90.0°. Energies are on a 2×2 k-mesh that is shifted off Γ. Levels are on a 2×2 one with Γ, which can miss a band's edge, and so are HSE06's energies, as differences from r²SCAN+rVV10's. One-shot HSE06 is HSE06's energy and levels on r²SCAN+rVV10's orbitals, without self-consistency. There is no vibrational energy, substrate or electrode. The learned potential PET-MAD, with an electrostatic term of ours, relaxed 858 arrangements of a face on 1 cut of the crystal, with the inside held, and then 54 whole films. It also relaxed 2 starts made from the forms that like films take at another thickness or strain, in a smaller cell or in a like compound. This film comes from such a start. With steps from PET-MAD, r²SCAN+rVV10 relaxed 5 structures, and this is the lowest. The others ended +0.06, +0.08, +0.16 and +0.49 eV from it. One that only DFT keeps may have little or no barrier against leaving its phase. No larger cell was searched, and no other phase unless this film or a like one fell into it. Every atom was free, with no symmetry. The other functionals' values are single points on that structure and on its crystal's. By our own marks, a film keeps its phase if at most a twentieth of its middle layers' bonds break, as few are new, and as vectors they lie within 0.35 Å of the crystal's on average. A bond that moves by over 1.2 Å counts as broken.", "known_errors": ["We have no measured energy for this sort of ending.", "The crystals' ionisation energies in HSE06, one-shot or self-consistent, against 9 from photoemission on oxides and GaN: 7% off on average (our mark is 10%), and 3 are too large in size; the changes between them are 71% off (mark 50%), and 24 of 27 go the right way. This missed our marks.", "A search with twice the effort, from another seed, found a lower form, by over 0.02 J/m², in 3 of 34 films with an ending or moved ions that keep their phase. The largest gain was 0.09 J/m², or 8% of their mean surface energy.", "The records give the forms so found, but a film with no such start may have missed as much.", "With hydrogen on the faces, the levels depend on which of several nearly tied arrangements is lowest. In 33 of our first 94 watered films with several forms, those within 0.1 eV of each other differed by over 0.5 eV in the vacuum's step, and by up to 1.9 eV, or 30% of an ionisation energy.", "In PBEsol, Quantum ESPRESSO's energies for each area differ from VASP's by 1.1% on average, in 82 of our bare films.", "On average over the 348 of our bare HfO2 films that had both, one-shot HSE06 differs from self-consistent HSE06 by 0.3% in the energy for each area, +0.05 eV (+0.6%) in the ionisation energy and +0.13 eV (+2.5%) in the gap.", "Another code, our DFT code, with its own PAW files, puts the polar, antipolar and tetragonal crystals' r²SCAN+rVV10 energies over the monoclinic's within 2.1 meV per cation of VASP's, and within 3.5%."], "doubts": ["Some of these results are doubtful; see the notes after them."], "thickness_at_the_crystal's_density_nm": 1.51, "r²SCAN+rVV10_phase": "Of the 42 bonds that its middle has as cut, it has broken 6, and it has made 3 new. As vectors they lie 0.56 Å from the crystal's. The coordination there is 6.6. So it has left its phase, as it was cut. Of the compound's crystals that we calculated, each turned and strained to fit, the nearest to its middle is monoclinic (P2₁/c), with the atoms a root-mean-square 0.07 Å off, and the next is non-polar orthorhombic (Pbcn), at 0.39 Å.", "energies": {"about": "The film's energy over that of its crystal and the gases, for the area of its two faces, so it's their mean. The cell takes up 2 NH3 and gives off 2 H2O, as free molecules at 0 K.", "excess_energy_J_per_m2": {"r²SCAN+rVV10": 2.538, "r²SCAN": 2.239, "PBEsol": 2.114, "LDA": 2.413, "one-shot HSE06": 2.008, "HSE06": 1.999, "spread_as_percent_of_the_main_value": 21}, "the_compound's_usual_phase": "monoclinic (P2₁/c)", "the_film's_energy_over_that_phase's_crystal_and_the_gases_meV_per_cation": {"r²SCAN+rVV10": 736.5, "r²SCAN": 671.9, "PBEsol": 636.2, "LDA": 706.2, "one-shot HSE06": 619.0, "HSE06": 617.3}, "its_own_crystal's_part_of_that_meV_per_cation": {"r²SCAN+rVV10": 44.8, "r²SCAN": 61.7, "PBEsol": 60.0, "LDA": 48.6, "one-shot HSE06": 71.9, "HSE06": 72.4}, "coverage": "3.82 × (O replaced by NH) per nm²", "energy_of_the_change_from_the_bare_film_eV": {"for": "each (O replaced by NH)", "r²SCAN+rVV10": 1.059, "r²SCAN": 1.095, "PBEsol": 1.008, "LDA": 0.984, "one-shot HSE06": 1.022, "HSE06": 1.019, "methods_agree_on_the_sign": "yes"}}, "r²SCAN+rVV10_stress": {"about": "The film's stress beyond its crystal's, as the mean of its two faces. It's positive where a face would shrink, and x is along the cell's first axis.", "excess_stress_N_per_m": {"xx": -0.17, "yy": 4.32, "xy": 5.27}}, "r²SCAN+rVV10_polarisation": {"the_crystal's_bound_charge_by_formal_charges": "0.91 e on each face of the cell (56 μC/cm²), positive on the bottom"}, "levels_eV": {"the_top's_vacuum_over_the_bottom's": {"r²SCAN+rVV10": 0.0, "r²SCAN": 0.0, "PBEsol": 0.0, "LDA": 0.0, "HSE06": 0.0}, "about_the_edges": "Against the vacuum beside each face. The film's own edges are its last filled and first empty levels, wherever in the film they lie.", "the_film's_own_edges": {"r²SCAN+rVV10": {"top": {"ionisation_energy": 5.58, "electron_affinity": 2.22}, "bottom": {"ionisation_energy": 5.58, "electron_affinity": 2.23}, "gap": 3.36}, "one-shot HSE06": {"top": {"ionisation_energy": 6.15, "electron_affinity": 1.82}, "bottom": {"ionisation_energy": 6.15, "electron_affinity": 1.82}, "gap": 4.34}, "HSE06": {"top": {"ionisation_energy": 6.11, "electron_affinity": 1.87}, "bottom": {"ionisation_energy": 6.12, "electron_affinity": 1.88}, "gap": 4.24}}}, "r²SCAN+rVV10_structure": {"about": "Coordinations are Hoppe's effective ones, with their weighted bond lengths. An anion's charge is Bader's, with its hydrogens'. A face's anions are those down to 1.2 Å under its outer layer of cations.", "space_group_within_0.05_A": "P-1", "its_cut_leaves_two_like_faces": false, "the_crystal": {"coordination": 6.8, "bond_A": 2.131, "bader_charge_e": 2.66, "anions": ["4 O on 3 cations at 2.10 Å, -1.32 e", "4 O on 4 cations at 2.17 Å, -1.34 e"]}, "layers_of_cations_from_the_top": {"coordination": [5.0, 6.4, 6.6, 6.6, 6.4, 5.0], "bond_A": [2.071, 2.116, 2.12, 2.12, 2.116, 2.071], "bader_charge_e": [2.55, 2.65, 2.65, 2.65, 2.65, 2.55]}, "spacings_between_them_A": [2.617, 2.622, 2.615, 2.622, 2.617], "their_changes_from_the_crystal's_percent": [3.9, 4.1, 3.8, 4.1, 3.9], "each_face's_anions_and_any_foreign_ones_inside": {"top": ["1 NH on 2 cations at 2.11 Å, -1.17 e", "1 O on 2 cations at 2.02 Å, -1.29 e", "1 O on 3 cations at 2.04 Å, -1.27 e", "1 O on 4 cations at 2.22 Å, -1.37 e"], "bottom": ["1 NH on 2 cations at 2.11 Å, -1.17 e", "1 O on 2 cations at 2.02 Å, -1.29 e", "1 O on 3 cations at 2.04 Å, -1.27 e", "1 O on 4 cations at 2.22 Å, -1.37 e"]}, "cell_A": [[5.015, 0.0, 0.0], [0.0, 5.225, 0.0], [0.0, 0.0, 31.5]], "fractional_positions": {"H": "0.7226 0.7918 0.7772; 0.2758 0.2083 0.2228", "N": "0.7021 0.7810 0.7450; 0.2968 0.2187 0.2550", "O": "0.1541 0.2970 0.7304; 0.2200 0.7971 0.6876; 0.6139 0.2440 0.6747; 0.6920 0.7309 0.6610; 0.0709 0.1744 0.6423; 0.1684 0.6745 0.6069; 0.5306 0.2449 0.5883; 0.6279 0.7606 0.5787; 0.9854 0.3313 0.5578; 0.0938 0.8320 0.5251; 0.4494 0.2577 0.5043; 0.5496 0.7419 0.4957; 0.9051 0.1677 0.4749; 0.0135 0.6684 0.4421; 0.3710 0.2390 0.4213; 0.4683 0.7547 0.4116; 0.8306 0.3251 0.3931; 0.9280 0.8252 0.3577; 0.3069 0.2687 0.3390; 0.3850 0.7557 0.3253; 0.7789 0.2026 0.3124; 0.8448 0.7027 0.2696", "Hf": "0.4528 0.5363 0.7116; 0.9231 0.0297 0.7041; 0.4027 0.9553 0.6308; 0.8405 0.4558 0.6187; 0.3235 0.5440 0.5479; 0.7567 0.0428 0.5351; 0.2423 0.9568 0.4649; 0.6754 0.4556 0.4521; 0.1584 0.5439 0.3813; 0.5962 0.0444 0.3692; 0.0758 0.9700 0.2959; 0.5461 0.4634 0.2884"}}, "notes_on_the_results": {"doubts": ["This film has left the phase that it was cut from, so its values are those of the lowest form that was found, and its energy for each area isn't that phase's surface energy. ", "The bare film leaves this phase, so the energy of the change from it includes that, and is only rough. "]}, "run_times": ["a crystal's r²SCAN+rVV10 relaxation in VASP, with steps from PET-MAD, 6 runs (12 atoms): 264 to 519 s each on 8 vCPUs (AMD EPYC).", "a search of the faces with the learned potential PET-MAD, 5 runs (36 to 38 atoms): 246 to 597 s each on 16 vCPUs (AMD EPYC, Intel Xeon).", "a film's r²SCAN+rVV10 relaxation in VASP, with steps from PET-MAD, 17 runs (36 to 38 atoms): 493 to 2,202 s each on 16 vCPUs (AMD EPYC, Intel Xeon).", "relaxations with the learned potential PET-MAD, 3 runs (36 to 38 atoms): 32 to 85 s each on 8 vCPUs (AMD EPYC, Intel Xeon).", "a film's single points in VASP, in r²SCAN+rVV10, r²SCAN, PBEsol and the LDA, with Bader's charges by critic2, 2 runs (36 to 38 atoms): 487 to 592 s each on 16 vCPUs (AMD EPYC, Intel Xeon).", "a film's one-shot HSE06 single point in VASP, after one in r²SCAN+rVV10, 2 runs (36 to 38 atoms): 295 to 302 s each on 16 vCPUs (AMD EPYC, Intel Xeon).", "a film's HSE06 single point in VASP, after one in r²SCAN+rVV10, 2 runs (36 to 38 atoms): 1,267 to 5,681 s each on 32 vCPUs (AMD EPYC, Intel Xeon).", "a crystal's single points in VASP, in r²SCAN+rVV10, r²SCAN, PBEsol and the LDA, with Bader's charges by critic2, 2 runs (12 atoms): 144 to 257 s each on 8 vCPUs (AMD EPYC).", "a crystal's one-shot HSE06 single point in VASP, after one in r²SCAN+rVV10, 3 runs (12 atoms): 109 to 135 s each on 8 vCPUs (AMD EPYC).", "a crystal's HSE06 single point in VASP, after one in r²SCAN+rVV10 (12 atoms): 427 s on 16 vCPUs (AMD EPYC).", "a crystal's HSE06 single point in VASP, after one in r²SCAN+rVV10, 2 runs (12 atoms): 583 to 599 s each on 32 vCPUs (AMD EPYC).", "a crystal's r²SCAN+rVV10 relaxation in VASP, with steps from PET-MAD, 3 runs (12 to 24 atoms): 415 to 482 s each on 16 vCPUs (AMD EPYC).", "a crystal's single points in VASP, in r²SCAN+rVV10, r²SCAN, PBEsol and the LDA, with Bader's charges by critic2 (12 atoms): 176 s on 16 vCPUs (AMD EPYC).", "a film's relaxation in VASP, with steps from PET-MAD, with no result: 3,354 s on 16 vCPUs (Intel Xeon).", "a molecule's r²SCAN+rVV10 relaxation in VASP, and its single points in the other functionals, 2 runs (3 to 4 atoms): 344 to 457 s each on 16 vCPUs (AMD EPYC, Intel Xeon)."]}